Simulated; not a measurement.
{"formula": "BaAgF4", "space_group": "C2/c", "property": "electric field gradients and quadrupole couplings", "method": {"name": "r²SCAN", "program": "dft", "known_error": "In our tests on 74 crystals, none a known magnet or with a U, 83 quadrupole couplings lay typically 10% from the measured ones, but small ones can be far off, and in four salts with nearly degenerate d orbitals Fe's Mössbauer splittings were mostly 1.6 to 3 times too large."}, "notes": ["The gradients are for atoms at rest. Vzz is the tensor's principal value of largest size. A coupling is the size of eQVzz/h, for the isotope's tabulated quadrupole moment Q (Stone, IAEA, INDC(NDS)-0833, 2021). A site's number counts its element's sites in the structure's order.", "The gradients are those of the magnetic state, whose order, uneven filling of the orbitals or slight distortion can give a site a gradient or an asymmetry that the structure's symmetry forbids. Where it makes a site's atoms differ, the largest is given. An NQR line leaves out the hyperfine field of that order, which would split it.", "The remaining notes are on the crystal's structure and ground state.", "r²SCAN can choose the wrong magnetic order, or give one to a crystal that really has none."], "caution": "The crystal's structure or ground state is in some doubt; see the notes after the results.", "structure": {"cell": {"a": 10.943, "b": 4.764, "c": 7.81, "beta": 105.99}, "sites": [["Ag", "4c", 0.25, 0.25, 0], ["Ba", "4e", 0, 0.2572, 0.25], ["F", "8f", 0.0501, 0.2474, 0.9341], ["F", "8f", 0.2444, 0.0943, 0.3365]], "relaxed_in": "r²SCAN", "starting_structure": "a calculated one from the Alexandria database"}, "values": {"sites": {"Ag": {"Vzz_1e21_V_per_m2": -6.71, "asymmetry": 0.14}, "Ba": {"Vzz_1e21_V_per_m2": 5.56, "asymmetry": 0.43, "Vzz_axis": "at 84° to its shortest bond (to F)", "isotope": "137Ba", "quadrupole_coupling_size_MHz": 31.7, "highest_NQR_line_MHz": 16.3}, "F1": {"Vzz_1e21_V_per_m2": 8.86, "asymmetry": 0.1}, "F2": {"Vzz_1e21_V_per_m2": 11.5, "asymmetry": 0.19}}}, "ground_state": {"method": "r²SCAN", "program": "dft", "energy_above_hull_meV_per_atom": 43, "magnetic_order": "ferromagnetic", "kind_of_order_is_decided_in_this_method": false}, "notes_on_the_results": {"notes": ["The remaining notes are on the crystal's structure and ground state.", "The crystal lies 43 meV per atom above another structure of this formula, one from OQMD in space group I4/mcm.", "The magnetic order is undecided, since the lowest states are too close to rank with confidence.", "Without a U, the gap in r²SCAN of a compound with moments on an open d shell can be several times too narrow."]}, "run_times": {"this_property": ["r²SCAN single point with electric field gradients (12 atoms, 256 k-points, spin-polarised): 23 s on 16 vCPUs (AMD EPYC)."]}}